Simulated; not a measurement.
{"material": "amorphous B₃₈C₃₁N₂₀H₁₁ at 3.148 g/cm³", "family": "covalent amorphous films", "design": {"base": "B", "second": "N", "second_percent": 20, "third": "H", "third_percent": 11, "fourth": "C", "fourth_percent": 31, "packing": 102}, "nominal_atomic_percent": {"B": 38.0, "C": 31.0, "H": 11.0, "N": 20.0}, "method": "One cell of this glass, which learned potentials quenched from the melt and DFT then relaxed. One cell's values scatter about the glass's. Springs hindered gas molecules from forming while it was hot, and where there is Si they also hinder any O from bonding to C or H. The density is an input. So fast a quench leaves far more dangling bonds than a real film has, and the composition may really crystallise or unmix. VASP then calculated the cells in r²SCAN+rVV10 at one k-point, without spin. A cell counts as relaxed if no force is over 0.15 eV/Å. A learned potential proposes how the ions follow a strain or a field, and directions in which it slides are pinned. That can leave one cell's modulus a fifth too high. The moduli are Voigt's averages, an upper bound. Neighbours are counted within 0.4 Å of the sum of their covalent radii but not across four-membered rings, and their means are over the atoms other than hydrogen. The mean bond length averages each kind of bond's median, and leaves out bonds to hydrogen. The formation energy is from the elements' crystals and molecules, whose runs had their own cutoff and k-meshes, with no correction. The electrons' responses are plain r²SCAN's. The spectrum is of independent electrons on a finer mesh, with the empty bands raised by HSE06's shift. The index is at 633 nm, from ε∞ in a finite field, with that spectrum's dispersion. A defect's absorption can pull a cell's index below √ε∞.", "check_against_measurements": {"summary": "Against measurements on deposited films, at their measured densities, this method's mean error, and its root-mean-square error in a change, were: Young's modulus 15% high and 31% (9 cases, and 4 with no value); index 31% high and 76% (10 cases, and 7 with no value); dielectric constant κ 4% low and 23% (13 cases, and 1 with no value). Over amorphous materials of all sorts, they were 1% high and 2% for 50 bond lengths, and 1% high and 13% for 53 coordination numbers. The index did no better than predicting no change. No formation energy or thermal conductivity was compared.", "properties": {"Young's modulus": {"bar": "missed, with an error in a change of 31%, against a bar of 22% and 143% for predicting no change", "least_change_taken_as_resolved": "37%"}, "dielectric constant κ": {"bar": "missed, with an error in a change of 23%, against a bar of 15% and 40% for predicting no change", "least_change_taken_as_resolved": "27%"}, "mean bond length": {"bar": "missed, with an error in a change of 2.7% among films, against a bar of 2% and 22% for predicting no change", "least_change_taken_as_resolved": "4%"}, "mean coordination number": {"bar": "missed, with an error in a change of 13% (15% among films), against a bar of 10% and 69% for predicting no change", "least_change_taken_as_resolved": "17%"}}, "failed": {"refractive index": "an error in a change of 76%, against a bar of 3.5% and 18% for predicting no change"}}, "atoms_in_the_cell": {"B": 42, "C": 34, "H": 12, "N": 22}, "density_g_per_cm3": 3.148, "youngs_modulus_gpa": 571.459, "mean_coordination": 3.929, "mean_bond_length_angstrom": 1.544, "formation_energy_ev_per_atom": 0.03, "pressure_gpa": 42.276, "static_dielectric_constant": 8.163, "refractive_index": 2.939, "bulk_modulus_gpa": 386.038, "shear_modulus_gpa": 227.985, "electronic_dielectric_constant": 6.765, "hse06_gap_between_levels_at_gamma_ev": 2.05, "failures": [], "structure_from_the_learned_potential": {"cubic_cell_side_angstrom": 8.545, "positions_angstrom": {"B": [[2.905, 8.299, 2.881], [6.629, 8.335, 2.618], [1.276, 8.313, 7.221], [6.468, 4.572, 0.735], [6.113, 5.704, 8.077], [8.143, 1.364, 3.352], [7.251, 0.652, 0.404], [1.362, 0.248, 1.001], [5.089, 7.498, 2.903], [4.489, 2.76, 0.641], [0.356, 2.143, 2.027], [4.085, 7.053, 1.007], [3.348, 4.74, 1.234], [5.406, 3.238, 6.994], [6.661, 2.427, 1.934], [4.89, 4.578, 7.817], [6.539, 5.944, 5.321], [6.494, 6.693, 1.875], [2.982, 7.801, 5.452], [6.617, 2.638, 8.174], [8.109, 7.88, 5.05], [4.218, 3.977, 4.887], [2.186, 1.691, 6.123], [5.002, 2.443, 3.178], [1.076, 7.751, 3.732], [8.443, 3.513, 6.663], [3.68, 0.352, 7.477], [2.426, 3.68, 7.909], [4.82, 1.493, 5.494], [2.987, 5.885, 3.914], [4.795, 0.843, 1.295], [2.909, 2.014, 2.396], [8.317, 7.311, 7.722], [3.498, 5.747, 6.424], [1.835, 4.184, 5.535], [7.602, 4.398, 2.658], [0.498, 1.522, 5.469], [0.61, 1.974, 8.141], [8.321, 5.771, 6.179], [5.075, 4.969, 2.878], [6.36, 7.735, 5.18], [0.297, 7.31, 1.593]], "C": [[7.74, 7.266, 2.575], [8.334, 6.854, 3.864], [5.695, 1.686, 7.591], [7.96, 2.616, 5.593], [1.152, 3.988, 4.129], [2.317, 4.047, 2.105], [2.312, 8.298, 8.415], [5.844, 8.522, 3.914], [8.244, 4.396, 3.993], [7.286, 3.287, 4.486], [6.756, 2.191, 3.596], [8.032, 3.144, 7.998], [4.585, 6.211, 3.615], [5.48, 1.365, 4.097], [6.321, 7.045, 0.328], [1.818, 7.158, 6.317], [2.314, 6.159, 7.349], [0.131, 1.08, 0.771], [1.787, 2.742, 1.677], [4.235, 6.963, 5.952], [4.499, 1.368, 8.357], [8.015, 4.137, 0.506], [6.096, 8.228, 6.695], [1.491, 4.943, 7.746], [4.744, 7.666, 7.138], [7.92, 5.67, 4.624], [0.362, 7.258, 6.284], [7.006, 8.022, 7.945], [5.01, 6.912, 8.356], [2.495, 6.885, 0.014], [2.897, 6.181, 1.149], [2.048, 4.723, 3.223], [0.572, 5.185, 0.374], [5.183, 6.426, 4.974]], "H": [[6.794, 4.522, 6.693], [1.85, 1.167, 3.822], [6.442, 3.852, 4.849], [1.187, 2.964, 3.791], [1.124, 5.074, 1.293], [2.603, 1.835, 0.052], [4.449, 4.844, 1.787], [1.627, 1.979, 5.034], [7.204, 1.869, 5.997], [3.435, 3.066, 6.355], [4.475, 5.1, 6.821], [2.33, 6.394, 2.019]], "N": [[5.911, 1.043, 6.432], [2.408, 3.104, 6.496], [3.362, 0.773, 5.958], [3.774, 3.977, 0.032], [1.896, 2.57, 0.195], [4.109, 8.183, 1.929], [1.45, 8.029, 2.236], [4.741, 2.977, 5.828], [0.222, 0.524, 4.396], [0.262, 6.582, 0.333], [6.883, 5.54, 6.756], [5.925, 3.164, 0.836], [2.52, 7.41, 4.063], [3.124, 4.965, 5.231], [4.246, 2.128, 1.958], [6.432, 5.152, 2.154], [7.98, 3.321, 1.772], [0.963, 1.148, 6.853], [4.745, 3.777, 3.63], [2.761, 1.132, 3.421], [6.332, 0.85, 1.541], [0.758, 4.696, 6.524]]}}, "structure_relaxed_by_dft": {"cubic_cell_side_angstrom": 8.545, "positions_angstrom": {"B": [[2.804, 8.307, 2.881], [6.625, 8.471, 2.625], [1.294, 8.343, 7.23], [6.508, 4.544, 0.709], [6.082, 5.669, 8.104], [8.187, 1.428, 3.376], [7.204, 0.689, 0.346], [1.306, 0.25, 1.017], [4.779, 7.627, 3.077], [4.48, 2.756, 0.602], [0.371, 2.118, 2.023], [4.029, 7.071, 0.954], [3.336, 4.736, 1.224], [5.4, 3.229, 7.005], [6.67, 2.426, 1.917], [4.848, 4.577, 7.793], [6.454, 5.739, 5.365], [6.727, 6.548, 1.742], [3.005, 7.799, 5.453], [6.658, 2.598, 8.172], [8.181, 7.946, 5.131], [4.276, 3.993, 4.88], [2.241, 1.7, 6.129], [4.951, 2.467, 3.161], [1.009, 7.825, 3.799], [8.451, 3.55, 6.654], [3.733, 0.331, 7.449], [2.413, 3.672, 7.918], [4.892, 1.501, 5.481], [2.973, 5.86, 3.921], [4.786, 0.861, 1.29], [2.895, 2.0, 2.367], [8.341, 7.329, 7.789], [3.52, 5.726, 6.436], [1.851, 4.176, 5.537], [7.645, 4.365, 2.667], [0.565, 1.577, 5.477], [0.605, 1.961, 8.115], [8.334, 5.789, 6.199], [5.074, 4.995, 2.82], [6.284, 7.655, 5.069], [0.244, 7.29, 1.662]], "C": [[7.634, 7.34, 2.66], [8.085, 6.917, 3.985], [5.764, 1.612, 7.598], [8.016, 2.646, 5.571], [1.163, 3.989, 4.141], [2.344, 4.015, 2.117], [2.275, 8.303, 8.449], [5.711, 8.506, 3.871], [8.283, 4.434, 3.983], [7.323, 3.279, 4.45], [6.777, 2.174, 3.569], [8.036, 3.15, 7.971], [4.562, 6.231, 3.572], [5.49, 1.406, 4.062], [6.313, 7.033, 0.34], [1.848, 7.188, 6.35], [2.347, 6.148, 7.368], [0.098, 1.079, 0.747], [1.787, 2.714, 1.656], [4.249, 6.945, 5.927], [4.526, 1.359, 8.329], [8.034, 4.122, 0.506], [6.148, 8.193, 6.685], [1.491, 4.949, 7.764], [4.777, 7.655, 7.124], [7.865, 5.646, 4.677], [0.38, 7.277, 6.345], [7.012, 7.995, 7.951], [4.997, 6.864, 8.361], [2.447, 6.88, 0.042], [2.86, 6.169, 1.171], [2.057, 4.707, 3.223], [0.575, 5.171, 0.403], [5.205, 6.352, 4.938]], "H": [[6.842, 4.482, 6.78], [1.79, 1.212, 3.704], [6.464, 3.816, 4.817], [1.156, 2.967, 3.798], [1.145, 5.04, 1.301], [2.603, 1.835, 0.003], [4.497, 4.879, 1.716], [1.704, 1.953, 5.004], [7.273, 1.928, 5.977], [3.464, 3.125, 6.354], [4.533, 5.08, 6.735], [2.371, 6.432, 2.074]], "N": [[5.984, 1.01, 6.401], [2.45, 3.111, 6.499], [3.394, 0.772, 5.962], [3.757, 3.974, 0.042], [1.891, 2.554, 0.182], [4.069, 8.18, 1.905], [1.362, 8.024, 2.289], [4.803, 2.977, 5.807], [0.222, 0.555, 4.441], [0.241, 6.578, 0.41], [6.873, 5.51, 6.79], [5.933, 3.15, 0.823], [2.452, 7.396, 4.087], [3.135, 4.958, 5.214], [4.225, 2.14, 1.931], [6.489, 5.142, 2.131], [7.992, 3.291, 1.776], [1.0, 1.17, 6.841], [4.779, 3.816, 3.602], [2.742, 1.134, 3.42], [6.311, 0.852, 1.537], [0.775, 4.72, 6.526]]}}, "run_times": ["melt and quenches on learned NEPs in LAMMPS, and an anneal on PET-MAD-S 1.6, 6 runs (107 to 110 atoms): 6,387 to 8,239 s each on 4 vCPUs (AMD EPYC).", "r²SCAN+rVV10 relaxation in VASP, 6 runs (107 to 110 atoms): 524 to 1,245 s each on 16 vCPUs (AMD EPYC, Intel Xeon).", "r²SCAN response to a field in VASP, 4 runs (107 to 110 atoms): 236 to 665 s each on 16 vCPUs (AMD EPYC, Intel Xeon).", "r²SCAN+rVV10 force constants in VASP, 3 runs (110 atoms): 375 to 465 s each on 16 vCPUs (AMD EPYC).", "r²SCAN+rVV10 elastic constants in VASP, 5 runs (107 to 110 atoms): 703 to 1,272 s each on 16 vCPUs (AMD EPYC).", "HSE06 levels in VASP, 4 runs (107 to 110 atoms): 36 to 75 s each on 16 vCPUs (AMD EPYC, Intel Xeon).", "r²SCAN optical spectrum in VASP, 4 runs (107 to 110 atoms): 146 to 237 s each on 16 vCPUs (AMD EPYC, Intel Xeon).", "r²SCAN+rVV10 force constants in VASP, with no result: 232 s on 16 vCPUs (Intel Xeon).", "r²SCAN+rVV10 elastic constants in VASP, with no result: 383 s on 16 vCPUs (AMD EPYC)."]}